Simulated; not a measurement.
{"step": "CH3CH2C(O)CHCHCHCH* → CH3CHC(O)CHCHCHCH* + H*", "face": "Ni(111)", "about": "Part of a network of reactions for the thermal atomic layer deposition of Ni on itself. The slab was cut from the crystal at rev-vdW-DF2's lattice (a = 3.497 Å), and is 6.1 Å thick, with its lowest 50% of atoms held. It's a magnet in rev-vdW-DF2, with up to 0.7 μB on an atom, and the learned potentials that proposed its structures take no spin. In rev-vdW-DF2's tests of this slab with Cl, CO and an adatom, a finer k-mesh than the energies' moved an energy of adsorption by up to 0.01 eV (0.8%), a wider cell (where the site was the same) by 0.007 eV (0.4%), and more held layers by 0.01 eV (0.6%), where the percentages are of those energies' mean size. r²SCAN+rVV10 makes the clean slab a stronger magnet than rev-vdW-DF2 does (0.81 μB an atom against 0.65), and can stand apart on it: counted from CH₄ and H₂, it puts a C atom 0.48 eV higher, against at most 0.13 on the pure metals without spin.", "method": "Plane-wave PAW DFT in our DFT code. rev-vdW-DF2 made the structures and vibrations, from starts that learned potentials proposed, and r²SCAN+rVV10, optB88-vdW and RPBE are single points on those structures. optB88-vdW is close kin to rev-vdW-DF2, so their agreement shows little, and RPBE has no dispersion, so it binds large fragments too weakly. A star marks what is adsorbed. Each fragment is alone in its cell on a clean face, where a film that grows is crowded and rough. Energies are electronic, with no zero-point energy unless they say so. The slab is Ni64, with its lowest 32 atoms held, in a cell of 0.85 nm² by 25 Å, with a dipole correction. Its k-mesh is 2×2 shifted for structures and 3×3 shifted for energies, which are extrapolated from a Gaussian smearing of 0.2 eV. Each energy had a search for lower electronic states. rev-vdW-DF2's also tested for a magnet, and the other methods have spin only where it found one. Wavenumbers are with the slab held still, so by the reduced mass the stretch of a bond to one of its atoms is too low, by up to about half where that atom is much the lighter. Reactants and products are each at their lowest found, and apart, from runs that aren't among those timed here. Atoms count as bonded within 1.22 times the sum of their covalent radii plus 0.1 Å, and hollows of different stacking aren't told apart.", "search": "The learned potential PET-MAD began 18 scans and 40 guesses with the bonds half made, and refined the lowest, which it also tried at 24 other places. Another learned potential climbed from 32 copies of the lowest tops. DFT tried 2 of the lowest paths, and a lower one may exist. Moves between sites and conformers are taken to be faster than the step. One calculator jumped between all these structures, which is the likely cause of any warning on its trajectory's energy.", "known_errors": ["Against 15 barriers of small molecules on Ru, Rh, Ir and NiAl, derived from measurements (three are those of functionals that match molecular beams, one of them RPBE), the mean absolute error was 0.41 eV (46% of the mean size) in rev-vdW-DF2, 0.50 (55%) in r²SCAN+rVV10, 0.35 (39%) in optB88-vdW and 0.16 (18%) in RPBE. On average rev-vdW-DF2 put the 7 from the gas 0.56 eV (77%) too low, the 5 splittings on the surface 0.29 eV (31%) too low and the 3 recombinations 0.28 eV (22%) too high. In rev-vdW-DF2, 29 differences between them of over 0.2 eV (0.87 on average) were 58% off, and 86% had the right sign. So rev-vdW-DF2 missed our pass mark (0.2 eV and 25%, with differences under 50% off and 85% right in sign). RPBE met it. Trends between faces are barely tested. No measured case had a halogen, a precursor or a large ligand, or was on Mo or a silicide.", "A random 162 steps were searched again on PET-MAD alone, about three times as hard and from another seed. In rev-vdW-DF2 its top was over 0.1 eV lower (about 14% of a typical barrier) in 24, and that much higher in 11. Only 10 of the lower ones were converged saddles that lead to the products, and those were at most 0.5 eV lower.", "As a test of the program alone, VASP made r²SCAN+rVV10 single points on the same structures for 1099 steps of smaller fragments without spin. Its barriers differed from our DFT code's by a mean 0.004 eV (0.6% of their mean size), and by at most 0.03."], "outcome": "The top is a saddle that was converged on DFT's forces, with a negative curvature along its mode. DFT relaxations from its two sides gave the structures before and after it. Those could stop at 0.05 eV/Å, so either may be a shelf and no true minimum.", "top_above_the_reactants_eV": {"rev-vdW-DF2": 0.39, "r²SCAN+rVV10": 0.39, "optB88-vdW": 0.48, "RPBE": 0.56, "range": "0.17 eV, 37% of their mean size (0.09 eV without RPBE)"}, "reaction_energy_eV": {"rev-vdW-DF2": -0.18, "r²SCAN+rVV10": -0.25, "optB88-vdW": -0.12, "RPBE": 0.04, "range": "0.29 eV, 197% of their mean size (0.13 eV without RPBE)", "signs": "differ, but only by RPBE's"}, "rates": {"about": "By transition-state theory, at kT/h over the highest in free energy of the top and the two sides, with no tunnelling, diffusion or count of equivalent paths. Where two fragments meet, a constant is per site, and is to be multiplied by both coverages. The adsorbate's atoms vibrate harmonically on a rigid slab, with imaginary modes and those under 50 cm⁻¹ raised to that, which understates the entropy of what is loosely bound.", "°C": [200, 300, 400], "forward": {"rev-vdW-DF2_zero_point_change_to_the_top_eV": -0.15, "rev-vdW-DF2_prefactor_over_the_top_at_300_°C_per_s": "2.6e+12", "log10_rate_constant_per_s": {"rev-vdW-DF2": [9.7, 10.3, 10.6], "r²SCAN+rVV10": [9.8, 10.3, 10.7], "optB88-vdW": [8.8, 9.5, 10.0], "RPBE": [8.0, 8.8, 9.4], "range": [1.8, 1.5, 1.3], "range_without_RPBE": [1.0, 0.8, 0.7]}}, "backward": {"rev-vdW-DF2_zero_point_change_to_the_top_eV": -0.03, "rev-vdW-DF2_prefactor_over_the_top_at_300_°C_per_s": "8.7e+12", "log10_rate_constant_per_s": {"rev-vdW-DF2": [7.2, 8.2, 9.0], "r²SCAN+rVV10": [6.4, 7.6, 8.4], "optB88-vdW": [6.9, 8.0, 8.8], "RPBE": [7.8, 8.7, 9.4], "range": [1.4, 1.1, 1.0], "range_without_RPBE": [0.8, 0.6, 0.6]}}}, "in_rev-vdW-DF2": {"apart": {"CH3CH2C(O)CHCHCHCH*": "C to 3 Ni; C to 1 Ni (×4); O to 1 Ni", "CH3CHC(O)CHCHCHCH*": "C to 3 Ni; C to 1 Ni (×5); O to 1 Ni", "H*": "H to 3 Ni"}, "along_the_path": {"before": {"eV_against_the_top_on_the_structures_mesh": -0.38, "parting_C11–H12_Å": 1.1, "bonded": "C to 3 Ni; C to 1 Ni (×4); O to 1 Ni"}, "top": {"eV_against_the_top_on_the_structures_mesh": 0.0, "parting_C11–H12_Å": 1.5, "bonded": "C to 3 Ni; C to 1 Ni (×5); O to 1 Ni; H to 1 Ni"}, "after": {"eV_against_the_top_on_the_structures_mesh": -0.25, "parting_C11–H12_Å": 2.23, "bonded": "C to 3 Ni; C to 1 Ni (×5); O to 1 Ni; H to 3 Ni"}}, "at_the_top": {"bonds_to_the_slab_Å": {"C1–Ni(s)": [1.9, 2.03, 2.06], "C3–Ni(s)": [2.03], "C5–Ni(s)": [2.17], "C7–Ni(s)": [1.99], "C9–Ni(s)": [2.14], "O10–Ni(s)": [1.93], "C11–Ni(s)": [2.2], "H12–Ni(s)": [1.61]}, "own_bonds_Å": {"C1–C3": 1.43, "C3–C5": 1.45, "C5–C7": 1.43, "C7–C9": 1.46, "C9–O10": 1.32, "C9–C11": 1.46, "C11–C14": 1.51}, "bader_charge_e": -0.99, "bader_charges_e": {"C1": -0.38, "C3": -0.08, "C5": -0.11, "C7": -0.11, "C9": 0.62, "O10": -1.07, "C11": -0.08, "C14": 0.04}, "work_function_eV": {"clean": 5.33, "with_it": 4.23}, "d_band_centre_of_the_bonded_atoms_when_clean_eV": -1.46, "moment_of_the_cell_μB": {"clean": 41.45, "with_it": 39.45}, "largest_move_of_a_slab_atom_Å": 0.22, "wavenumbers_cm-1": "770i 86 101 134 180 196 228 264 279 291 326 361 384 417 446 460 516 594 634 666 675 809 817 862 884 951 969 1021 1040 1063 1074 1136 1150 1194 1251 1305 1341 1359 1361 1409 1417 1425 1476 2667 2931 2970 2988 3008 3010 3024 3027", "structure_Å": "C1 0.00 0.00 1.42; H2 -0.93 0.41 1.92; C3 1.21 0.44 2.04; H4 1.19 1.29 2.73; C5 2.46 -0.29 1.94; H6 3.37 0.24 2.25; C7 2.52 -1.72 1.99; H8 1.64 -2.28 2.32; C9 3.82 -2.38 2.05; O10 4.93 -1.67 1.99; C11 3.88 -3.81 2.38; H12 3.91 -4.74 1.21; H13 2.93 -4.20 2.77; C14 5.11 -4.29 3.12; H15 5.11 -5.39 3.20; H16 5.12 -3.86 4.13; H17 6.03 -3.97 2.61; Ni(s) -1.24 0.82 0.03; Ni(s) -0.03 -1.34 0.08; Ni(s) 1.26 0.89 0.07; Ni(s) 2.48 -1.32 0.04; Ni(s) 3.73 -3.49 0.22; Ni(s) 5.04 -1.32 0.10"}}, "run_times": ["a search for a fragment's poses with the learned potential PET-MAD (81 atoms): 855 s on 16 vCPUs (AMD EPYC).", "a search for a step's saddles with the learned potential PET-MAD (81 atoms): 1,142 s on 16 vCPUs (AMD EPYC).", "rev-vdW-DF2 search for a saddle and its ends in our DFT code, with the learned potential PET-MAD choosing the steps (81 atoms): 1,141 s on 16 vCPUs (AMD EPYC).", "rev-vdW-DF2 relaxation of a slab in our DFT code (64 atoms): 78 s on 16 vCPUs (AMD EPYC).", "rev-vdW-DF2 single point on a slab in our DFT code, with a search for lower electronic states, 3 runs (64 to 81 atoms): 123 to 237 s each on 16 vCPUs (AMD EPYC).", "r²SCAN+rVV10 single point on a slab in our DFT code, with a search for lower electronic states, 2 runs (64 to 81 atoms): 490 to 859 s each on 16 vCPUs (AMD EPYC).", "optB88-vdW single point on a slab in our DFT code, with a search for lower electronic states, 2 runs (64 to 81 atoms): 177 to 463 s each on 16 vCPUs (AMD EPYC, Intel Xeon).", "RPBE single point on a slab in our DFT code, with a search for lower electronic states, 2 runs (64 to 81 atoms): 134 to 187 s each on 16 vCPUs (AMD EPYC, Intel Xeon).", "searches for saddles and their ends with a learned potential, and not DFT (81 atoms): 8 s on one shared H100.", "rev-vdW-DF2 force constants of an adsorbate by finite differences in our DFT code, 3 runs (81 atoms): 947 to 1,283 s each on 16 vCPUs (AMD EPYC, Intel Xeon)."]}